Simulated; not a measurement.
{"formula": "SrAu4Al4", "space_group": "I4/m", "property": "orbital make-up of the electronic states", "method": {"name": "r²SCAN, with Löwdin's projections of the states", "program": "our DFT code", "known_error": "In our tests on 61 crystals, our DFT code and VASP agreed within 0.05 eV on a centre and 1 point on a share nine times in ten, but another choice of orbitals often changes a share by 10 to 60% of itself, and typically moves a centre by 0.1 eV, or by 0.3 for an early metal's d and 0.7 for a metal's p."}, "notes": ["Our DFT code projects the states on free atoms' orbitals, made orthogonal by Löwdin's method, and our own script averages over energy, so counts and shares are approximate.", "A shell's centre is the mean energy of the middle 80% of its filled states, over all its element's atoms, and its marks are the means around their 10% and 90% points. Its count includes its share of the bonds, so a formally empty shell has one too.", "Energies are from the Fermi level, and states are counted down to −12 eV, or −17 for Al 3p. A shell may have gaps between its marks, so its centre is a mean and needn't be a level. Weight in a distant band can pull a mark far out, and the centre too.", "Densities of states are of both spins, and are converged to about 5%, except beside narrow peaks and in dips. Those at the Fermi level are averaged over about 0.1 eV, so beside a steep edge they take in its tail.", "The rest of the states lies in shells that aren't named, such as most elements' outer s, or in no orbital, as between the atoms. Most metals' empty p shells aren't projected on, so their neighbours' counts and shares take in part of that weight.", "The empty d shell of Sr is projected on for the shares, and not for the counts.", "The d shell of Sr is wide enough to take in part of the neighbours' states, so its weight at the Fermi level can be too high.", "These states are calculated without spin–orbit coupling, which would split Au 5d."], "structure": {"cell": {"a": 8.818, "c": 4.788}, "sites": [["Sr", "2a", 0, 0, 0], ["Au", "8h", 0.1902, 0.3256, 0], ["Al", "8h", 0.1119, 0.6085, 0]], "relaxed_in": "r²SCAN", "starting_structure": "a calculated one from the Alexandria database"}, "values": {"filled_shells": {"Au 5d": {"electrons_per_atom": 9.6, "centre_eV": -5.82, "lower_mark_eV": -7.2, "upper_mark_eV": -4.6}, "Al 3p": {"electrons_per_atom": 2.5, "centre_eV": -4.11, "lower_mark_eV": -8.4, "upper_mark_eV": -0.9}}, "states_at_the_fermi_level_per_eV_per_atom": 0.19, "mean_states_per_eV_per_atom_in_ranges_from_the_fermi_level": {"−1.5 to 0 eV": 0.25, "−0.3 to 0 eV": 0.16, "0 to 0.3 eV": 0.26, "0 to 1.5 eV": 0.34}, "shares_at_the_fermi_level_percent": {"Al 3p": 36, "Sr 4d": 22, "Au 5d": 7, "the rest": 35}, "states_at_the_fermi_level_per_eV_per_atom_of_its_element": {"Sr 4d": 0.38, "Au 5d": 0.032, "Al 3p": 0.16}}, "ground_state": {"method": "r²SCAN", "program": "our DFT code", "energy_above_hull_meV_per_atom": 17, "magnetic_order": "none"}, "notes_on_the_results": {"notes": ["Within 1.5 eV of the Fermi level the density of states, per eV and atom and averaged over about 0.1 eV, is highest (0.39) at +1.10 eV. Within 1.5 eV of the Fermi level it is lowest (0.15) at −0.10 eV."]}, "run_times": {"this_property": ["Our DFT code, r²SCAN single point with density of states, 2 runs (9 atoms, 9×9×9 k-mesh, 16×16×16 k-mesh for the density of states): 34 to 35 s each on 16 vCPUs (AMD EPYC).", "Of these, the runs added for the analysis of the shells (methods run: r²SCAN) used 9.3 vCPU-minutes.", "Of these, the runs added for the analysis of the Fermi level (methods run: r²SCAN) used 9.1 vCPU-minutes.", "A calculation may also rest on runs that weren't added for it."]}}